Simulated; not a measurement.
{"formula": "BaLa2BeS5", "space_group": "P2_1/c", "property": "relaxed structure and formation energy", "method": {"name": "r²SCAN", "program": "dft", "known_error": "On compounds other than oxides and halides in our tests, it missed measured formation enthalpies by 0.06 eV per atom and volumes by 1.6% on average. Its competing phases and elements may have used any of our builds. Put on one zero, their energies agreed within 0.13 meV per atom in nine of ten, but about one magnetic run in fifty ended in another state."}, "notes": ["A learned potential took the relaxation's first steps, and DFT finished it. No distortion of lower symmetry was looked for, except any that an order of spins or orbitals brings, so the crystal may be unstable against one.", "The hull is built from a list of measured and predicted phases of these elements, in the same method. Most of those were relaxed by a learned potential and then loosely by DFT, which in a few left the potential's cell as it was.", "A label such as La1 counts that element's sites, in the structure's order.", "Our list of phases has no other structure of this formula, so none was compared.", "The gap in r²SCAN is typically 20 to 30% too narrow, by our tests."], "values": {"formation_energy_eV_per_atom": -2.26, "energy_above_hull_meV_per_atom": 0, "cohesive_energy_eV_per_atom": 5.42, "band_gap_eV": 2.52, "gap_is_direct": true, "least_direct_gap_eV": 2.52, "density_g_per_cm3": 4.64, "volume_Å3_per_atom": 23.27, "magnetic_order": "none", "dimensions_of_bonding": 3, "is_polar": false, "nearest_neighbours_Å": {"Be–S": 2.07, "La–S": 2.85, "Ba–S": 3.19}, "neighbours": {"Ba": "9 S at 3.19 to 3.39 Å and 1 Be at 3.33 Å", "La1": "8 S (7 at 2.85 to 3.06 and 1 at 3.59 Å) and 1 Be at 3.51 Å [distorted LaS₈ triangular dodecahedron]", "La2": "9 S (7 at 2.95 to 3.05 and 2 at 3.44 to 3.59 Å) and 1 Be at 3.23 Å", "Be": "4 S at 2.07 to 2.15 Å [BeS₄ tetrahedron, angles 104 to 116°]", "S1": "1 Be at 2.08 Å, 2 La at 2.90 and 3.02 Å and 3 Ba (1 at 3.23, 1 at 3.37 and 1 at 3.39 Å)", "S2 and S4": "1 Be at 2.11 to 2.15 Å, 3 La at 2.95 to 3.06 Å and 2 Ba at 3.19 to 3.36 Å", "S3": "4 La (3 at 2.90 to 3.03 and 1 at 3.59 Å) and 2 Ba at 3.27 and 3.33 Å", "S5": "1 Be at 2.07 Å and 5 La (3 at 2.85 to 3.05 and 2 at 3.44 to 3.59 Å)"}, "lowest_mixture_of_other_formulas": [{"formula": "BaLa2S4", "space_group": "Pnma", "share_of_atoms": 0.778, "formation_energy_eV_per_atom": -2.512, "structure_is_by_analogy": true}, {"formula": "BeS", "space_group": "F-43m", "share_of_atoms": 0.222, "formation_energy_eV_per_atom": -1.222, "structure_is_from": "the Materials Project"}], "energy_above_that_mixture_meV_per_atom": -35}, "structure": {"cell": {"a": 8.931, "b": 7.992, "c": 11.735, "beta": 90.66}, "sites": [["Ba", "4e", 0.0176, 0.0754, 0.3284], ["La", "4e", 0.2517, 0.591, 0.4834], ["La", "4e", 0.4856, 0.0715, 0.3219], ["Be", "4e", 0.2554, 0.1904, 0.6053], ["S", "4e", 0.0544, 0.1895, 0.0658], ["S", "4e", 0.2706, 0.1394, 0.7848], ["S", "4e", 0.2718, 0.673, 0.7237], ["S", "4e", 0.2743, 0.5286, 0.006], ["S", "4e", 0.4483, 0.176, 0.0728]], "relaxed_in": "r²SCAN", "before_relaxation": {"source": "a guess, made by putting other elements into another crystal's structure, and relaxing or resizing it with learned potentials", "space_group": "P2_1/c", "cell": {"a": 8.884, "b": 8.031, "c": 11.703, "beta": 90.63}, "sites": [["Ba", "4e", 0.0173, 0.0763, 0.3285], ["La", "4e", 0.2508, 0.5915, 0.4826], ["La", "4e", 0.485, 0.0738, 0.3213], ["Be", "4e", 0.2548, 0.1905, 0.6053], ["S", "4e", 0.0539, 0.1896, 0.0651], ["S", "4e", 0.2699, 0.1375, 0.7842], ["S", "4e", 0.2717, 0.6726, 0.7235], ["S", "4e", 0.2753, 0.5275, 0.0062], ["S", "4e", 0.448, 0.1753, 0.0718]]}}, "notes_on_the_results": {"notes": ["Through its 9 S, Ba shares faces with 3 Ba, 5 La and 1 Be, edges with 2 La and 2 Be, and corners with 2 Ba and 7 La. Through its 8 S, La1 shares faces with 3 Ba and 3 La, edges with 2 Ba, 4 La and 1 Be, and corners with 1 Ba, 3 La and 4 Be. Through its 9 S, La2 shares faces with 2 Ba, 6 La and 1 Be, edges with 2 La and 2 Be, and corners with 6 Ba and 3 La. Through its 4 S, Be shares faces with 1 Ba and 1 La, edges with 2 Ba and 3 La, and corners with 4 La.", "The formation energy is relative to bcc Ba, double hcp La, hcp Be and orthorhombic S₈.", "The relaxed crystal is itself among the listed phases, one built by analogy with a form of BaLa₂BeO₅.", "No moments survive from a start with parallel spins.", "The band gap is direct, at Γ."]}, "run_times": {"relaxation_and_ground_state": ["The learned potential PET-MAD, first guess at the structure, which DFT may not use (36 atoms): 10 s on 4 vCPUs (AMD EPYC).", "r²SCAN single point, 2 runs (36 atoms): 21 s (18 k-points, spin-polarised) and 61 s (60 k-points) on 16 vCPUs (Intel Xeon).", "r²SCAN relaxation (36 atoms, 18 k-points, 5 steps): 24 s on 16 vCPUs (Intel Xeon).", "r²SCAN single point with band energies, 2 runs (36 atoms, 18 k-points): 18 s (bands at 5 k-points) and 57 s (bands at 58 k-points) on 16 vCPUs (Intel Xeon).", "Together these used 49 vCPU-minutes."]}}